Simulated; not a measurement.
{"film": "amorphous InGaZnO₄ of low density (5.24 g/cm³)", "defect": "one added H", "series": "Added H atoms in amorphous InGaZnO₄ of low density (5.24 g/cm³), from site to site", "method": "Plane-wave PAW DFT in our DFT code, at the one k-point (¼, ¼, ¼) and at the film's own fixed lattice. r²SCAN found the structures, with the middle of a smooth cutoff at 330 eV in the searches and then at 540 eV. HSE06, DD-PBE0 and HISS are single points at those structures, at 510 eV. DD-PBE0 has 1/ε∞ = 0.307 of exact exchange, by the film's calculated ε∞, and HISS is a double range-separated hybrid. An even number of electrons was relaxed without spin, and then tested for a lower magnetic state in r²SCAN, but in the hybrids only at saddles with a narrow gap. \"HSE06, relaxed\" is no single point, but has each structure converged again in HSE06. At each charge DFT relaxed starting structures about the site, and for a full shell that stayed there a learned potential proposed more. The lowest form at the site was taken, which needn't be the lowest in the cell. Where hops were searched, it then settled, step by step, into any lower minimum that it reaches with its electrons kept, either over less than 0.2 eV or, if that minimum is no hop away, by a way no higher than its lowest hop. Values are for the settled form unless they say otherwise. H was searched throughout one sphere, of radius 3.5 Å about an O, so its forms lie at different places. At +1 it's a hydroxyl. At −1 it was searched as H⁻ on metal, and separately as a hydroxyl beside two electrons that metals trap within 4.2 Å of the H, and a level takes the lower of those in each method unless it says otherwise. That second search mostly began by drawing two metals together as the O between them made way. It had no learned potential, hops or settling, so how fast its form arises is unknown, and charge 0 wasn't started from it. A hop moves an O or H by over 1.5 Å to another site, or changes what an H is bonded to. It keeps any trapped electrons at every minimum and saddle on its way, and in r²SCAN has a barrier back of at least 0.15 eV. Its barrier is r²SCAN's highest saddle over the start, with no zero-point energy or correction for images. Where it has several, those within 0.1 eV of that one were tested too, and some lower ones, as where its prefactor is large. Its rate adds the waiting time over any of them that lengthens the wait by a quarter or more in some method. An untested one may still be the slowest. A rate is along that one way, and counts no time in any minimum but the start. A hop's end may fall further. A single hop may be undone, so these aren't the activation energies of diffusion. Climbing-image nudged elastic bands (NEBs) ran towards the likeliest neighbouring minima. A saddle was sought at each hump, and any that converged was relaxed down both sides, until saddles, or NEBs with no hump, joined the two ends, or a few rounds had run. The lowest hops found are given, with each sort of end in turn. Rates are from harmonic transition-state theory with quantum modes and no thermal expansion, times Skodje and Truhlar's tunnelling factor for a parabolic barrier. A prefactor is one saddle's rate divided by exp(−barrier/kT), so it includes the zero-point energy, which the barrier leaves out. Every method's rate has r²SCAN's prefactor, in which any other mode within 15 cm⁻¹ of zero counts as 15. The modes are the whole cell's, at the lower cutoff. Structures and charges are r²SCAN's. In, Ga and Zn count as bonded to O within 2.65, 2.35 and 2.5 Å, and to H within 2.45, 2.2 and 2.25. A bond to O is broken or made if it passes that by 0.15 Å on both sides. Coordinates are in Å from the O, the vacant site, the H or the middle of two H.", "film's_making": "The film is modelled by 8 cubic, periodic and stoichiometric cells of 168 atoms, with no surface and no hydrogen of their own. A learned potential cooled each from a melt, at 10 K/ps from 1,900 to 700 K, in a swollen box that it then released, which left it less dense, with wider voids. r²SCAN relaxed the cells to zero pressure, though a cube keeps a shear stress of about 1 GPa, and aged them: it put a vacancy (neutral, and +2) or a proton at each O, or a hydride beside each metal atom, relaxed, undid that and relaxed again, and kept any form that was over 0.04 eV lower with no O–O or metal–metal bond. A wider search can still find lower ones. A sputtered or ALD film isn't made so, and its structure may differ.", "known_errors": "At 34 sites r²SCAN's search was repeated with twice the effort and another seed. Of their 50 lowest barriers, 37 stayed within 0.05 eV. The rest moved by a median of 24%, and three several-fold, mostly as the defect began in another form. At the full cutoff and with opposite finite differences, 12 hops' r²SCAN prefactors moved by 0.08 of a decade (root mean square; 20%), but the harmonic approximation itself wasn't tested. Converged again in cells eight times as large, in r²SCAN at the lower cutoff, 61 barriers moved by 0.10 eV (root mean square; 12% of their mean), and most where the defect rearranges the film widely. Nine more had saddles whose filled level lay over r²SCAN's conduction edge or within 0.3 eV of it, and at least four of those ionised. Even with their electrons kept at the defect, the nine fell by 25% on average (17% in HSE06 at those structures), and two by over 75%. At the same structures, 31 r²SCAN barriers differed in VASP by 0.05 eV (root mean square; 6%). Against the RPA at the same structures, 36 barriers of defects with H were on average 12% lower in r²SCAN, and 7 to 8% in HSE06 and DD-PBE0, while HISS's scattered by 12%. For 24 of bare vacancies, the root mean square difference was 5% in HSE06 and DD-PBE0, 10% in r²SCAN and 14% in HISS. ", "lab_check": "We found no measurement of single hops in a film, or of H⁻'s, so only H⁺'s long-range diffusion was tested. For H⁺ in crystalline In₂O₃, HSE06's diffusivity at 450 °C was 6 times the measured one, within our bar of 30 times, but its activation energy was 44% (0.21 eV) too high, which misses our bar of 25%. In amorphous InGaZnO₄, HSE06's diffusivity (a geometric mean of eight cells) was off from four measured ones by a factor of 12 (from the logarithms' root mean square), within the bar of 30, being about 12 times too low at 100 °C and 19 times too high at 400. Its activation energy was 54% (0.44 eV) over the slope through those four, which misses the bar of 25%, and the other methods' were 46 to 68% over. The search was widened after the first comparison, in which HSE06 had a factor of 14 and 61%. The four are from one study, by way of a later paper's figure, of films rich in H whose ratio we took to be 1:1:1, and don't lie on one line: deuterium's slope up to 200 °C is 0.89 eV, and H's from 300 °C is 1.29. In crystalline ZnO, where we set no bar as measured slopes disagree, HSE06's diffusivity at 300 °C was about 85 times two measured ones, which traps may lower. Models of films' anneals and transistors' drift that were built on like calculations have missed their tests against measurements.", "cell": {"atoms": "In24 Ga24 Zn24 O96", "side_Å": 13.43, "film's_density_g/cm³": 5.24}, "site": "cell 7, site 77, an O that was chosen at random, apart from its cell's others, but its defect then led to a lower form of the cell, in which it needn't be a typical one", "charges": [{"charge": "+1", "start": {"hydrogen_is": "a hydroxyl", "hydrogen": [{"nearest_O_Å": 0.986, "next_O_Å": 1.92, "between_those_O_Å": 2.9, "nearest_O's_metals": "Zn at 2.12 Å (4 O), In at 2.29 Å (5 O), In at 2.60 Å (6 O)", "Bader_charge_e": 0.6}]}, "search": "29 relaxations at neighbouring places, 29 NEBs and 34 saddles", "hops": [{"hop": "the proton moves to another O", "saddles_on_the_way": 4, "at_the_highest": "a rearrangement on the way", "H_moves_Å": [3.8], "film's_change": {"furthest_move": "Zn by 2.63 Å", "move_over_0.5_Å": "3 Zn and 5 O", "bonds_broken": "1 In–O and 4 Zn–O", "bonds_made": "1 In–O and 5 Zn–O"}, "saddle": {"its_unstable_mode_moves_most": "O", "hydrogen": [{"nearest_O_Å": 0.968, "next_O_Å": 2.12, "between_those_O_Å": 3.0, "nearest_O's_metals": "Zn at 1.91 Å (4 O), In at 2.31 Å (5 O)", "Bader_charge_e": 0.57}], "moving_O's_metals": "Zn at 1.91 Å (4 O), In at 2.31 Å (5 O)", "atoms_within_3.5_Å_of_the_moving_O_xyz": "O 0.00 0.00 0.00; H -0.81 -0.08 -0.53; Zn 0.66 -1.63 0.76; In 1.62 1.52 0.63; Zn -0.08 -1.24 -2.32; In -1.87 1.79 1.12; O 0.05 2.66 1.21; O 0.14 -2.77 -1.05; O -0.36 -1.59 2.52; O -1.82 -0.43 -2.35; O 2.61 1.06 -1.08; O 2.22 0.16 2.21; O -2.14 2.42 -0.86", "imaginary_wavenumber_cm⁻¹": 202}, "end": {"hydrogen_is": "a hydroxyl", "hydrogen": [{"nearest_O_Å": 0.967, "next_O_Å": 2.42, "between_those_O_Å": 2.83, "nearest_O's_metals": "Zn at 2.03 Å (4 O), Zn at 2.05 Å (4 O), In at 2.23 Å (5 O)", "Bader_charge_e": 0.58}]}, "end_over_the_start_eV": {"r²SCAN": 0.34, "HSE06": 0.39, "DD-PBE0": 0.35, "HISS": 0.32, "HSE06, relaxed": 0.38}, "barrier_eV": {"r²SCAN": 1.18, "HSE06": 1.24, "DD-PBE0": 1.2, "HISS": 1.18, "HSE06, relaxed": 1.24}, "barrier's_range_across_methods": {"eV": 0.07, "percent_of_their_mean": 6}, "repeats": [{"method": "Exact exchange with RPA correlation in our DFT code, on r²SCAN's orbitals, with a screening cutoff of 200 eV and at the same k-point and structures. The program warns of so coarse a mesh, but in one InGaZnO₄ cell a 2×2×2 one moved a level and two barriers by under 0.01 eV (about 1% of a barrier).", "barrier_eV": 1.19}], "zero-point_change_eV": -0.01, "other_saddles_that_slow_it": [{"over_r²SCAN's_highest_eV": {"r²SCAN": -0.02, "HSE06": -0.11, "DD-PBE0": -0.1, "HISS": -0.1}, "imaginary_wavenumber_cm⁻¹": 52, "zero-point_change_eV": 0.03, "prefactor_THz": {"100 °C": 4.0, "250 °C": 4.7, "400 °C": 4.9}}], "rates": {"100 °C": {"prefactor_THz": 10.0, "log10_of_the_rate_per_second": {"r²SCAN": -3.3, "HSE06": -3.7, "DD-PBE0": -3.3, "HISS": -3.0, "HSE06, relaxed": -3.8}, "range_in_decades": 0.8, "H's_rate_over_D's": 1.1}, "250 °C": {"prefactor_THz": 11.0, "log10_of_the_rate_per_second": {"r²SCAN": 1.3, "HSE06": 1.0, "DD-PBE0": 1.4, "HISS": 1.6, "HSE06, relaxed": 1.0}, "range_in_decades": 0.6, "H's_rate_over_D's": 1.0}, "400 °C": {"prefactor_THz": 11.0, "log10_of_the_rate_per_second": {"r²SCAN": 3.8, "HSE06": 3.7, "DD-PBE0": 3.9, "HISS": 4.1, "HSE06, relaxed": 3.6}, "range_in_decades": 0.4, "H's_rate_over_D's": 1.0}}, "notes": ["Its rates, and H's over D's (in r²SCAN), count the other saddle given too, while the barrier and the prefactor beside them are those of r²SCAN's highest alone. A height over it is from single points at both saddles, as the search left them, with spin tested only at a narrow gap. Relaxed HSE06 takes HSE06's."]}, {"hop": "the proton moves to another O", "saddles_on_the_way": 3, "at_the_highest": "H turns on its O", "H_moves_Å": [3.98], "film's_change": {"furthest_move": "Zn by 2.68 Å", "move_over_0.5_Å": "3 Zn and 6 O", "bonds_broken": "2 In–O and 4 Zn–O", "bonds_made": "2 In–O and 6 Zn–O"}, "saddle": {"its_unstable_mode_moves_most": "H", "hydrogen": [{"nearest_O_Å": 0.98, "next_O_Å": 1.97, "between_those_O_Å": 2.78, "nearest_O's_metals": "In at 2.21 Å (5 O), In at 2.30 Å (5 O), In at 2.34 Å (6 O)", "Bader_charge_e": 0.59}], "atoms_within_3.5_Å_of_the_moving_H_xyz": "H 0.00 0.00 0.00; O -0.93 0.24 -0.22; O 1.01 -1.60 0.56; O 0.91 1.07 1.95; In -1.13 0.62 2.09; In -0.63 0.05 -2.40; In -1.98 -1.80 -0.08; In 2.46 -0.13 1.33; O 1.28 0.95 -2.37; O -0.81 -1.99 -1.93; Zn 1.03 -2.46 -1.22; O -2.79 -0.75 1.54; O -1.28 2.83 1.13; Zn 0.64 2.96 1.74", "imaginary_wavenumber_cm⁻¹": 128}, "end": {"hydrogen_is": "a hydroxyl", "hydrogen": [{"nearest_O_Å": 0.976, "next_O_Å": 2.25, "between_those_O_Å": 2.81, "nearest_O's_metals": "In at 2.22 Å (6 O), In at 2.27 Å (5 O), In at 2.29 Å (6 O)", "Bader_charge_e": 0.59}]}, "end_over_the_start_eV": {"r²SCAN": 0.69, "HSE06": 0.82, "DD-PBE0": 0.8, "HISS": 0.83, "HSE06, relaxed": 0.83}, "barrier_eV": {"r²SCAN": 1.25, "HSE06": 1.37, "DD-PBE0": 1.34, "HISS": 1.36, "HSE06, relaxed": 1.39}, "barrier's_range_across_methods": {"eV": 0.14, "percent_of_their_mean": 10}, "zero-point_change_eV": 0.04, "other_saddles_that_slow_it": [{"over_r²SCAN's_highest_eV": {"r²SCAN": -0.06, "HSE06": -0.06, "DD-PBE0": -0.05, "HISS": -0.01}, "imaginary_wavenumber_cm⁻¹": 52, "zero-point_change_eV": 0.02, "prefactor_THz": {"100 °C": 0.22, "250 °C": 0.25, "400 °C": 0.28}}], "rates": {"100 °C": {"prefactor_THz": 0.19, "log10_of_the_rate_per_second": {"r²SCAN": -5.7, "HSE06": -7.3, "DD-PBE0": -6.9, "HISS": -7.3, "HSE06, relaxed": -7.5}, "range_in_decades": 1.8, "H's_rate_over_D's": 1.1}, "250 °C": {"prefactor_THz": 0.23, "log10_of_the_rate_per_second": {"r²SCAN": -0.8, "HSE06": -1.9, "DD-PBE0": -1.7, "HISS": -2.0, "HSE06, relaxed": -2.1}, "range_in_decades": 1.3, "H's_rate_over_D's": 1.1}, "400 °C": {"prefactor_THz": 0.26, "log10_of_the_rate_per_second": {"r²SCAN": 1.9, "HSE06": 1.0, "DD-PBE0": 1.2, "HISS": 1.0, "HSE06, relaxed": 0.9}, "range_in_decades": 1.0, "H's_rate_over_D's": 1.0}}, "notes": ["Its rates, and H's over D's (in r²SCAN), count the other saddle given too, while the barrier and the prefactor beside them are those of r²SCAN's highest alone. A height over it is from single points at both saddles, as the search left them, with spin tested only at a narrow gap. Relaxed HSE06 takes HSE06's."]}, {"hop": "the proton moves to another O", "saddles_on_the_way": 2, "H_moves_Å": [1.19], "film's_change": {"furthest_move": "Zn by 2.13 Å", "move_over_0.5_Å": "3 Zn and 6 O", "bonds_broken": "1 In–O and 3 Zn–O", "bonds_made": "2 In–O and 4 Zn–O"}, "saddle": {"its_unstable_mode_moves_most": "H", "hydrogen": [{"nearest_O_Å": 1.188, "next_O_Å": 1.27, "between_those_O_Å": 2.44, "nearest_O's_metals": "Zn at 2.05 Å (4 O), In at 2.09 Å (6 O), In at 2.21 Å (6 O)", "Bader_charge_e": 0.62}], "atoms_within_3.5_Å_of_the_moving_H_xyz": "H 0.00 0.00 0.00; O -0.03 -0.71 0.95; O 0.30 0.64 -1.06; Zn 1.43 -0.86 -1.31; Zn 1.77 -0.28 1.83; O -1.68 1.53 1.40; In -1.43 2.45 -0.54; O 2.66 0.96 0.78; In -1.26 -0.18 2.71; In 1.94 2.16 -0.85; In 0.16 -2.76 1.34; O 2.12 -2.22 -0.29; O 0.53 -2.00 -2.78; O 0.43 3.43 -0.41; Ga -0.94 -2.80 -1.86", "imaginary_wavenumber_cm⁻¹": 868}, "end": {"hydrogen_is": "a hydroxyl", "hydrogen": [{"nearest_O_Å": 0.971, "next_O_Å": 2.2, "between_those_O_Å": 2.97, "nearest_O's_metals": "Zn at 2.13 Å (4 O), In at 2.13 Å (6 O), In at 2.27 Å (6 O)", "Bader_charge_e": 0.61}]}, "end_over_the_start_eV": {"r²SCAN": 0.92, "HSE06": 1.01, "DD-PBE0": 0.97, "HISS": 0.94, "HSE06, relaxed": 1.0}, "barrier_eV": {"r²SCAN": 1.34, "HSE06": 1.37, "DD-PBE0": 1.36, "HISS": 1.35, "HSE06, relaxed": 1.38}, "barrier's_range_across_methods": {"eV": 0.04, "percent_of_their_mean": 3}, "zero-point_change_eV": -0.09, "other_saddles_that_slow_it": [{"over_r²SCAN's_highest_eV": {"r²SCAN": -0.18, "HSE06": -0.25, "DD-PBE0": -0.26, "HISS": -0.27}, "imaginary_wavenumber_cm⁻¹": 52, "zero-point_change_eV": 0.03, "prefactor_THz": {"100 °C": 4.0, "250 °C": 4.7, "400 °C": 4.9}}], "rates": {"100 °C": {"prefactor_THz": 350.0, "log10_of_the_rate_per_second": {"r²SCAN": -3.7, "HSE06": -4.0, "DD-PBE0": -3.8, "HISS": -3.6, "HSE06, relaxed": -4.1}, "range_in_decades": 0.4, "H's_rate_over_D's": 3.8}, "250 °C": {"prefactor_THz": 120.0, "log10_of_the_rate_per_second": {"r²SCAN": 1.0, "HSE06": 0.8, "DD-PBE0": 1.0, "HISS": 1.1, "HSE06, relaxed": 0.8}, "range_in_decades": 0.3, "H's_rate_over_D's": 2.3}, "400 °C": {"prefactor_THz": 70.0, "log10_of_the_rate_per_second": {"r²SCAN": 3.6, "HSE06": 3.5, "DD-PBE0": 3.6, "HISS": 3.7, "HSE06, relaxed": 3.5}, "range_in_decades": 0.3, "H's_rate_over_D's": 1.8}}, "notes": ["Its rates, and H's over D's (in r²SCAN), count the other saddle given too, while the barrier and the prefactor beside them are those of r²SCAN's highest alone. A height over it is from single points at both saddles, as the search left them, with spin tested only at a narrow gap. Relaxed HSE06 takes HSE06's."]}]}, {"charge": "−1", "start": {"hydrogen_is": "H on metal", "hydrogen": [{"nearest_O_Å": 2.396, "its_metals": "In at 1.84 Å (4 O), In at 1.87 Å (4 O)", "Bader_charge_e": -0.39}]}, "search": "59 relaxations at neighbouring places, 17 NEBs and 18 saddles", "ionising": "It can give electrons to the conduction band, as it becomes a hydroxyl. In r²SCAN the lowest such way found has its top 1.24 eV over the start. That is only an upper bound, and has no rate, since the band lies well over its true edge at this k-point.", "hops": [{"hop": "from H on metal to a hydroxyl", "saddles_on_the_way": 1, "H_moves_Å": [1.43], "film's_change": {"furthest_move": "Zn by 0.25 Å"}, "saddle": {"its_unstable_mode_moves_most": "H", "hydrogen": [{"nearest_O_Å": 1.472, "its_metals": "In at 2.04 Å (4 O), In at 2.05 Å (4 O)", "Bader_charge_e": -0.09}], "atoms_within_3.5_Å_of_the_moving_H_xyz": "H 0.00 0.00 0.00; O 1.41 -0.21 -0.38; In -0.66 1.68 0.95; In -1.83 -0.47 -0.79; Zn 1.98 -1.54 0.78; Zn 1.20 -1.09 -2.18; O -1.11 2.31 -1.05; O -0.60 -0.45 -2.71; O 0.71 -1.61 2.39; O 1.22 2.58 1.03; O -1.67 -2.54 -0.57; In 2.74 1.40 0.34; O -1.12 0.69 2.84; O -3.28 0.29 0.56; In -0.44 1.62 -2.95", "imaginary_wavenumber_cm⁻¹": 1145}, "end": {"hydrogen_is": "a hydroxyl", "hydrogen": [{"nearest_O_Å": 0.989, "next_O_Å": 2.81, "between_those_O_Å": 3.08, "nearest_O's_metals": "Zn at 1.91 Å (4 O), Zn at 2.12 Å (4 O), In at 2.32 Å (5 O)", "Bader_charge_e": 0.49}], "trapped_electrons": {"of_the_highest_filled_level": "In with 4 O has 12% (and gains 0.45 e), In with 4 O has 12% (and gains 0.49 e)", "closest_of_those_metals": "In–In at 2.92 Å, against 3.66 in the perfect film"}}, "end_over_the_start_eV": {"r²SCAN": -0.24, "HSE06": -0.3, "DD-PBE0": -0.23, "HISS": -0.1, "HSE06, relaxed": -0.33}, "barrier_eV": {"r²SCAN": 0.45, "HSE06": 0.49, "DD-PBE0": 0.55, "HISS": 0.67, "HSE06, relaxed": 0.48}, "barrier's_range_across_methods": {"eV": 0.22, "percent_of_their_mean": 42}, "repeats": [{"method": "Exact exchange with RPA correlation in our DFT code, on r²SCAN's orbitals, with a screening cutoff of 200 eV and at the same k-point and structures. The program warns of so coarse a mesh, but in one InGaZnO₄ cell a 2×2×2 one moved a level and two barriers by under 0.01 eV (about 1% of a barrier).", "barrier_eV": 0.62}], "zero-point_change_eV": -0.09, "rates": {"100 °C": {"prefactor_THz": 250.0, "log10_of_the_rate_per_second": {"HSE06": 7.8, "DD-PBE0": 6.9, "HISS": 5.3, "HSE06, relaxed": 7.9}, "range_in_decades": 2.6, "H's_rate_over_D's": 3.5}, "250 °C": {"prefactor_THz": 89.0, "log10_of_the_rate_per_second": {"HSE06": 9.3, "DD-PBE0": 8.6, "HISS": 7.5, "HSE06, relaxed": 9.3}, "range_in_decades": 1.8, "H's_rate_over_D's": 2.2}, "400 °C": {"prefactor_THz": 59.0, "log10_of_the_rate_per_second": {"HSE06": 10.1, "DD-PBE0": 9.6, "HISS": 8.8, "HSE06, relaxed": 10.2}, "range_in_decades": 1.4, "H's_rate_over_D's": 1.8}}, "notes": ["At the saddle, in r²SCAN, the highest filled level lies over the conduction edge or within 0.3 eV of it, so in a larger cell the band may take its electrons.", "At the end, in r²SCAN, the highest filled level lies over the conduction edge or within 0.3 eV of it, so in a larger cell the band may take its electrons."]}, {"hop": "H moves among the metals", "saddles_on_the_way": 1, "H_moves_Å": [3.22], "film's_change": {"furthest_move": "O by 0.78 Å", "move_over_0.5_Å": "3 O, 1 In and 1 Zn", "bonds_broken": "2 Zn–O", "bonds_made": "2 In–O"}, "saddle": {"its_unstable_mode_moves_most": "H", "hydrogen": [{"nearest_O_Å": 2.302, "its_metals": "In at 1.79 Å (4 O)", "Bader_charge_e": -0.39}], "atoms_within_3.5_Å_of_the_moving_H_xyz": "H 0.00 0.00 0.00; In 1.69 0.51 0.26; Zn -0.30 -1.55 1.61; O -0.86 -2.13 -0.10; O 1.37 0.81 -1.90; In 0.41 -1.92 -1.69; O 1.37 -0.67 2.12; O 1.15 2.02 1.74; O -3.09 0.23 -0.59; O -2.13 -0.95 2.16; Ga -2.65 1.88 0.00; In 0.04 2.41 -2.22; O -1.30 2.97 -0.61; In -2.86 -1.71 0.27", "imaginary_wavenumber_cm⁻¹": 198}, "end": {"hydrogen_is": "H on metal", "hydrogen": [{"nearest_O_Å": 2.606, "its_metals": "In at 1.84 Å (5 O)", "Bader_charge_e": -0.45}]}, "end_over_the_start_eV": {"r²SCAN": 0.54, "HSE06": 0.64, "DD-PBE0": 0.66, "HISS": 0.72, "HSE06, relaxed": 0.66}, "barrier_eV": {"r²SCAN": 1.06, "HSE06": 1.12, "DD-PBE0": 1.15, "HISS": 1.22, "HSE06, relaxed": 1.12}, "barrier's_range_across_methods": {"eV": 0.17, "percent_of_their_mean": 15}, "zero-point_change_eV": -0.05, "rates": {"100 °C": {"prefactor_THz": 36.0, "log10_of_the_rate_per_second": {"r²SCAN": -0.7, "HSE06": -1.5, "DD-PBE0": -2.0, "HISS": -2.9, "HSE06, relaxed": -1.5}, "range_in_decades": 2.2, "H's_rate_over_D's": 1.4}, "250 °C": {"prefactor_THz": 29.0, "log10_of_the_rate_per_second": {"r²SCAN": 3.3, "HSE06": 2.7, "DD-PBE0": 2.4, "HISS": 1.7, "HSE06, relaxed": 2.7}, "range_in_decades": 1.6, "H's_rate_over_D's": 1.3}, "400 °C": {"prefactor_THz": 26.0, "log10_of_the_rate_per_second": {"r²SCAN": 5.5, "HSE06": 5.1, "DD-PBE0": 4.8, "HISS": 4.3, "HSE06, relaxed": 5.0}, "range_in_decades": 1.2, "H's_rate_over_D's": 1.2}}}]}], "note_on_the_runs": "A run of rough relaxations has up to four, with the time of all and the steps of the longest.", "run_times": ["rough r²SCAN relaxations of a search, in our DFT code, 44 runs (169 atoms): 68 to 818 s each on 8 vCPUs (AMD EPYC).", "rough r²SCAN bands, with their saddles and descents, in our DFT code, 113 runs (169 atoms): 136 to 2,867 s each on 8 vCPUs (AMD EPYC, Intel Xeon).", "r²SCAN saddle search and single point, in our DFT code, 6 runs (169 atoms): 379 to 476 s each on 8 vCPUs (AMD EPYC).", "single points in HSE06, DD-PBE0, HISS, with the search for lower states, in our DFT code, 10 runs (169 atoms): 39 to 119 s each on one H200.", "HSE06 saddle search and single point, in our DFT code, 5 runs (169 atoms): 30 to 49 s each on one H200.", "r²SCAN relaxation and single point, in our DFT code, 5 runs (169 atoms): 301 to 377 s each on 8 vCPUs (AMD EPYC, Intel Xeon).", "HSE06 relaxation and single point, in our DFT code, 5 runs (169 atoms): 25 to 33 s each on one H200.", "the whole cell's rough r²SCAN force constants, by finite differences, in our DFT code, 7 runs (169 atoms): 186 to 230 s each on one H200.", "single point with r²SCAN, then the RPA, in our DFT code, 4 runs (169 atoms): 112 to 119 s each on one H200.", "the whole cell's rough r²SCAN force constants, by finite differences, in our DFT code, 2 runs (169 atoms): 185 to 211 s each on one H100.", "single points in r²SCAN, HSE06, DD-PBE0, HISS, with the search for lower states, in our DFT code, 5 runs (169 atoms): 41 to 66 s each on one H100."]}